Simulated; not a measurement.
{"formula": "Nd4InSbS9", "space_group": "P4_32_12", "property": "a calculation that gave no result", "of": "the gap in a hybrid whose exact exchange follows the crystal's screening at every distance", "method": {"name": "a range-separated dielectric-dependent hybrid, starting from the crystal as relaxed in r²SCAN", "program": "dft", "in_general": "DD-RSH-CAM (Chen et al., 2018, Phys. Rev. Materials 2, 073803) has full exact exchange at short range, and at long range a share 1/ε∞, by r²SCAN. Elements beyond Ni bring spin–orbit coupling, except beside some lanthanides. Zero-point motion is omitted. On 37 semiconductors without O or Cu, at measured cells, its mean error was 0.16 eV, and plain HSE06's 0.22. Many oxides' gaps are 0.5 to 1 eV too wide. The DFT code gives the permittivity, the screening and the levels. Our own scripts fit the range, and find the band edges, taking levels between the k-mesh's points from a like hybrid of shorter range.", "caveats": ["Our PAW files hold the 4f electrons of Nd in the core, as those of a trivalent ion, so its 4f moments and levels are left out unless a method treats that shell by name."]}, "notes": ["Its times may leave out other runs that it had begun."], "structure": {"cell": {"a": 10.209, "c": 28.038}, "sites": [["Nd", "8b", -0.0006, 0.2346, 0.3007], ["Nd", "8b", 0.0099, 0.3482, 0.4476], ["Nd", "8b", 0.057, 0.7262, 0.5934], ["Nd", "8b", 0.0599, 0.2748, 0.5892], ["In", "8b", 0.0118, 0.7951, 0.4537], ["Sb", "8b", 0.0093, 0.1368, 0.8065], ["S", "4a", 0.1949, 0.1949, 0], ["S", "4a", 0.8189, 0.8189, 0], ["S", "8b", -0.0017, 0.4968, 0.7821], ["S", "8b", 0.0048, 0.6013, 0.4016], ["S", "8b", 0.0042, 0.9854, 0.398], ["S", "8b", 0.0133, 0.1729, 0.7119], ["S", "8b", 0.0213, 0.812, 0.7], ["S", "8b", 0.1755, 0.7015, 0.8737], ["S", "8b", 0.1881, 0.2984, 0.3721], ["S", "8b", 0.1974, 0.7987, 0.9928]], "relaxed_in": "r²SCAN", "starting_structure": "a measured one from the Crystallography Open Database"}, "notes_on_the_results": {"notes": ["For this cell, the hybrid's levels need more than 48 GiB of memory, and no run with more gave a result here."]}, "run_times": {"this_calculation": ["r²SCAN DFPT permittivity and Born charges with their ground state (120 atoms, 9 k-points, 72-point k-mesh for the field's response in a reduced basis): 32 min on 32 vCPUs (AMD EPYC).", "RPA@r²SCAN dielectric matrix at one q-point with its ground state (120 atoms, 1 k-point, 12,190 empty bands, 100 eV screening cutoff): 87 min on 32 vCPUs (AMD EPYC).", "The DFT code, check of an input that wasn't run, unfinished: 24 s on 32 vCPUs (AMD EPYC).", "Together these used 64 vCPU-hours."]}}